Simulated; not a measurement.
{"formula": "BaSi2O5", "space_group": "Pnma", "property": "electric field gradients and quadrupole couplings", "method": {"name": "r²SCAN", "program": "dft", "known_error": "In our tests on 74 crystals, 83 quadrupole couplings of various elements lay typically 10% from the measured ones, and within 25% four times in five, though small ones can be far off."}, "notes": ["The gradients are for atoms at rest. Vzz is the tensor's principal value of largest size. A coupling is the size of eQVzz/h, for the isotope's tabulated quadrupole moment Q (Stone, IAEA, INDC(NDS)-0833, 2021). A site's number counts its element's sites in the structure's order.", "The remaining notes are on the crystal's structure and ground state.", "A crystal with this formula and space group has been made, but this one began from another, predicted structure, and needn't have the same arrangement of atoms.", "The gap in r²SCAN is typically 20 to 30% too narrow, by our tests."], "caution": "Some of these results are doubtful; see the notes after them.", "structure": {"cell": {"a": 5.115, "b": 7.469, "c": 13.249}, "sites": [["Ba", "4c", 0.1933, 0.25, 0.038], ["Si", "8d", 0.1892, 0.0391, 0.3019], ["O", "4c", 0.1532, 0.25, 0.2696], ["O", "8d", 0.1041, 0.0425, 0.7187], ["O", "8d", 0.2186, 0.5205, 0.9154]], "relaxed_in": "r²SCAN", "starting_structure": "a calculated one from the Alexandria database"}, "values": {"sites": {"Ba": {"Vzz_1e21_V_per_m2": 12.5, "asymmetry": 0.85, "isotope": "137Ba", "quadrupole_coupling_size_MHz": 71.1, "highest_NQR_line_MHz": 39.6}, "Si": {"Vzz_1e21_V_per_m2": -3.53, "asymmetry": 0.72}, "O1": {"Vzz_1e21_V_per_m2": 8.57, "asymmetry": 0.57, "Vzz_axis": "along b", "isotope": "17O", "quadrupole_coupling_size_MHz": 5.3, "highest_NQR_line_MHz": 1.51}, "O2": {"Vzz_1e21_V_per_m2": 7.87, "asymmetry": 0.35, "Vzz_axis": "at 28° to its shortest bond (to Si)", "isotope": "17O", "quadrupole_coupling_size_MHz": 4.87, "highest_NQR_line_MHz": 1.43}, "O3": {"Vzz_1e21_V_per_m2": 3.72, "asymmetry": 0.04, "Vzz_axis": "towards a neighbouring Si", "isotope": "17O", "quadrupole_coupling_size_MHz": 2.3, "highest_NQR_line_MHz": 0.691}}}, "ground_state": {"method": "r²SCAN", "program": "dft", "energy_above_hull_meV_per_atom": 94, "magnetic_order": "none"}, "notes_on_the_results": {"notes": ["By Löwdin's projections, O1's p orbital along the axis of Vzz holds 1.60 electrons, and the two across it 1.80 each on average; O2's p orbital along the axis of Vzz holds 1.58 electrons, and the two across it 1.79 each on average; O3's p orbital along the axis of Vzz holds 1.64 electrons, and the two across it 1.74 each on average. These counts move charge from anions to cations, so they compare only between sites with like neighbours, and to about 0.03 electron. In our tests such counts followed large changes of a gradient, but not always those of about 10%.", "Where the asymmetry is near 1, Vzz's sign and axis say little.", "The remaining notes are on the crystal's structure and ground state.", "The crystal lies 94 meV per atom above another structure of this formula, a measured one (COD 9000082) in space group Pnma too but with its atoms arranged differently."]}, "run_times": {"this_property": ["r²SCAN single point with electric field gradients (32 atoms, 80 k-points): 10 s on 16 vCPUs (AMD EPYC).", "r²SCAN single point (32 atoms, 80 k-points): 13 s on 16 vCPUs (AMD EPYC).", "Together these used 6.1 vCPU-minutes."]}}